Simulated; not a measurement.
{"what": "Decomposition of SiI3N(C(CH3)(NCH3))(CH3) in the gas", "formula": "SiC4H9N2I3", "about": "The first step by which one uncharged molecule falls into two, in the gas, which competes with atomic layer deposition. Routes of several steps, chains of radicals, reactions between molecules and those on surfaces weren't searched, and any of them can be far faster. The molecule is a precursor, a co-reactant or a possible by-product of a cycle that deposits a conductor, and may never have been made. Formulas show which atoms are joined, and no multiple bonds.", "method": {"program": "The DFT code, in Gaussian basis sets, with all electrons and scalar relativity (X2C), but for the values that are marked as in plane waves.", "search": "The learned potential OrbMol-v2 searched each species' shapes, conformers and spins. It also ranked the breaking of every bond outside a ring, and the usual eliminations, in which an atom or group moves through a ring of up to six to another that then leaves. It sought the saddles of up to six with low products. DFT followed the loss of each ligand from a metal, and what the potential found likeliest of the rest. Retro-ene steps, those that break two bonds of a ring, and most within one alkyl group weren't searched.", "structures": "The lowest few forms of each low spin, and the saddles, were relaxed in PBE0-D3(BJ), which also gave the harmonic vibrations. That used x2c-TZVPPall on C and H, and the energies' basis on other atoms.", "energies": "Single points on those structures, each with a search for lower electronic states, in x2c-TZVPPall (quadruple zeta from K on) with added diffuse functions, and with no counterpoise correction. Open shells are unrestricted, and so is a singlet where that lowers it. Each species has the spin that is lowest in ωB97M-V, which is the main method, and a saddle has the molecule's. ωB97M(2) is a double hybrid, which can fail badly for a partly filled d shell.", "CCSD(T)": "On restricted Hartree–Fock orbitals, in x2c-TZVPPall, plus MP2's change on going to x2c-QZVPPall with added diffuse functions. Hf to Hg instead have cc-pwCVTZ-PP and cc-pwCVQZ-PP, with core potentials. The valence is correlated, with any shells just under it. It isn't extrapolated to a complete basis.", "plane_waves": "Four functionals that are used on metals' surfaces are shown for comparison, and enter no rate. They are PAW single points on the same structures and spins, with 10 Å or more between periodic images, and cutoffs centred on 510 or 570 eV. RPBE has no dispersion, and optB88-vdW is close kin to rev-vdW-DF2, so their agreement shows little.", "thermal_terms": "An ideal gas of rigid rotors with unscaled harmonic vibrations, in one conformer. The entropy of modes under about 100 cm⁻¹ is damped by Grimme's formula. All the methods share these terms, and the spin–orbit shift.", "charges_and_bond_orders": "Intrinsic charges come from the DFT code's own form of intrinsic atomic orbitals, and bond orders are Wiberg–Mayer indices in similar orbitals.", "rates": "A channel with a saddle has transition-state theory's rate, with no tunnelling. One without is a rough ceiling, as no path was calculated: the equilibrium constant, times the rate at which its products would rejoin at every collision of hard spheres 5 Å across. That ceiling and kT/h cap every channel. A barrier to rejoining, a change of spin or the need to line up can make the real rate lower by powers of ten. Each is then slowed to 100 Pa of N2 by Lindemann and Hinshelwood's formula, with strong collisions and harmonic states. They're forward rates alone, and an error of 10 kJ/mol changes one 8-fold at 300 °C. The shared entropies' error can be tenfold too, and isn't in the spread."}, "check_against_measurements": "On 36 measured main-group bond enthalpies (nearly all to H, halogens or alkyls, and none of them to Ga or In), ωB97M-V is off by a mean of 10 kJ/mol (3.1%), and passes the marks that were set beforehand. A check on 9 measured activation energies (of β-hydride elimination from alkyls of B, Al and Ga, and of the decay of SiH4, Si2H6 and GeH4) missed its marks, as only 5 gave a saddle in PBE0. With ωB97M-V added for such saddles, 9 of the same cases give one, and ωB97M-V is off by a mean of 10 kJ/mol (6.3%), and most on Si2H6, whose saddle lies under its products. Its changes between like molecules are 83% off, and too few are clear for a verdict. Against 5 measured rates of silanes' and aluminium alkyls' eliminations at high pressure, the rates were off by a mean factor of 18.1 in ωB97M-V, 19.8 in PBE0-D3(BJ) and 86.0 in r²SCAN-D4. As free-energy barriers, in ωB97M-V, 8 differences between them of over 0.2 eV (0.68 on average) were 29% off, and 100% had the right sign. So ωB97M-V missed our pass mark (tenfold, with differences under 50% off and 85% right in sign). No transition metal's rate was checked, nor the slowing at low pressure.", "searched": {"starts_of_the_molecule": 44, "channels_ranked_by_the_learned_potential": 14, "saddles_sought": 3, "saddles_that_it_found": 2}, "doubts": ["A molecule with a ring or a multiple bond often falls apart fastest by a shift of hydrogen, a retro-ene step or its ring's opening, which the total lacks.", "Some of these results are doubtful; see the notes after them."], "channels": [{"reaction": "SiI3N(C(CH3)(NCH3))(CH3) → SiI2N(C(CH3)(NCH3))(CH3) + I", "how": "a covalent bond breaks", "products_less_the_molecule": {"enthalpy_at_298_K_kJ_per_mol": {"ωB97M-V": 264.7, "PBE0-D3(BJ)": 266.4, "r²SCAN-D4": 253.1, "ωB97M(2)": 277.8, "CCSD(T)": 274.9}, "agreement": "They agree on its sign, and span 25 kJ/mol, or 9% of ωB97M-V's.", "the_same_in_plane_waves": {"rev-vdW-DF2": 251.3, "r²SCAN+rVV10": 256.4, "optB88-vdW": 248.3, "RPBE": 211.4}, "spin–orbit_shift_within_those_kJ_per_mol (self-consistent two-component PBE0's)": -31.3, "PBE0-D3(BJ)_entropy_at_298_K_and_1_bar_J_per_mol_K": 159}, "ceiling_on_the_forward_rate_at_300_°C": {"log10_per_s_in_100_Pa_of_N2": {"ωB97M-V": -6.2, "PBE0-D3(BJ)": -6.4, "r²SCAN-D4": -5.2, "ωB97M(2)": -7.4, "CCSD(T)": -7.2}, "in_ωB97M-V": {"at_high_pressure": {"log10_per_s": -6.2, "Arrhenius_energy_kJ_per_mol": 262, "log10_of_the_prefactor_per_s": 17.7}, "log10_of_the_share_of_10_Pa_of_this_reactant_that_this_step_alone_would_split_at_equilibrium": -5.9}}}, {"reaction": "SiI3N(C(CH3)(NCH3))(CH3) → CH3NC(CH3)NCH2 + SiHI3", "how": "H moves from C to Si through a ring of 4 atoms, and the bond between that Si and N breaks", "products_less_the_molecule": {"enthalpy_at_298_K_kJ_per_mol": {"ωB97M-V": 216.0, "PBE0-D3(BJ)": 230.7, "r²SCAN-D4": 215.1, "ωB97M(2)": 217.1, "CCSD(T)": 211.0}, "agreement": "They agree on its sign, and span 20 kJ/mol, or 9% of ωB97M-V's.", "the_same_in_plane_waves": {"rev-vdW-DF2": 203.2, "r²SCAN+rVV10": 221.5, "optB88-vdW": 199.7, "RPBE": 141.3}, "spin–orbit_shift_within_those_kJ_per_mol (self-consistent two-component PBE0's)": 0.4, "PBE0-D3(BJ)_entropy_at_298_K_and_1_bar_J_per_mol_K": 190}, "saddle": {"notes": "It's the lowest of 32 tries with the learned potential, refined in PBE0-D3(BJ). Only the potential's own saddle, which lies close by, was followed downhill to both sides.", "over_the_molecule": {"enthalpy_at_298_K_kJ_per_mol": {"ωB97M-V": 242.4, "PBE0-D3(BJ)": 231.8, "r²SCAN-D4": 217.0, "ωB97M(2)": 242.8, "CCSD(T)": 239.3}, "agreement": "They agree on its sign, and span 26 kJ/mol, or 11% of ωB97M-V's.", "the_same_in_plane_waves": {"rev-vdW-DF2": 206.5, "r²SCAN+rVV10": 218.6, "optB88-vdW": 203.9, "RPBE": 213.1}, "spin–orbit_shift_within_those_kJ_per_mol (self-consistent two-component PBE0's)": -1.1, "PBE0-D3(BJ)_entropy_at_298_K_and_1_bar_J_per_mol_K": -14}, "in_PBE0-D3(BJ)": {"imaginary_wavenumber_cm⁻¹": 522, "breaking": [{"bond": "C–H", "length_Å": 1.677, "PBE0_order": 0.21}, {"bond": "Si–N", "length_Å": 2.965, "PBE0_order": 0.05}], "forming": [{"bond": "Si–H", "length_Å": 1.538, "PBE0_order": 0.65}], "atoms_Å": "C 0.000 0.000 0.000; H -0.225 -0.979 -0.415; H -0.687 0.723 -0.436; H 1.021 0.284 -0.263; N -0.181 0.000 1.445; C 0.036 -1.095 2.155; C 0.477 -2.366 1.519; H 0.682 -3.096 2.296; H 1.375 -2.213 0.918; H -0.304 -2.753 0.861; N -0.033 -1.057 3.476; C -0.914 -0.356 4.123; H -0.817 1.264 3.702; H -1.947 -0.289 3.772; H -0.716 -0.140 5.170; Si -0.421 1.618 2.258; I -3.016 1.607 1.833; I 1.986 1.796 3.243; I -0.070 3.529 0.718"}}, "forward_rate_at_300_°C": {"log10_per_s_in_100_Pa_of_N2": {"ωB97M-V": -9.6, "PBE0-D3(BJ)": -8.6, "r²SCAN-D4": -7.3, "ωB97M(2)": -9.7, "CCSD(T)": -9.3}, "in_ωB97M-V": {"at_high_pressure": {"log10_per_s": -9.6, "Arrhenius_energy_kJ_per_mol": 249, "log10_of_the_prefactor_per_s": 13.1}, "log10_of_the_share_of_10_Pa_of_this_reactant_that_this_step_alone_would_split_at_equilibrium": -2.7}}}, {"reaction": "SiI3N(C(CH3)(NCH3))(CH3) → SiI3NHCH3 + CH3NCCH2", "how": "an elimination", "products_less_the_molecule": {"enthalpy_at_298_K_kJ_per_mol": {"ωB97M-V": 160.8, "PBE0-D3(BJ)": 176.4, "r²SCAN-D4": 158.8, "ωB97M(2)": 166.3, "CCSD(T)": 164.3}, "agreement": "They agree on its sign, and span 18 kJ/mol, or 11% of ωB97M-V's.", "the_same_in_plane_waves": {"rev-vdW-DF2": 156.4, "r²SCAN+rVV10": 164.8, "optB88-vdW": 151.9, "RPBE": 96.9}, "spin–orbit_shift_within_those_kJ_per_mol (self-consistent two-component PBE0's)": 0.3, "PBE0-D3(BJ)_entropy_at_298_K_and_1_bar_J_per_mol_K": 198}, "saddle": "In 48 tries the learned potential found no saddle that joins these, which doesn't show that there is none. It has no rate."}, {"reaction": "SiI3N(C(CH3)(NCH3))(CH3) → SiIN(C(CH3)(NCH3))(CH3) + I2", "how": "an elimination", "products_less_the_molecule": {"enthalpy_at_298_K_kJ_per_mol": {"ωB97M-V": 238.9, "PBE0-D3(BJ)": 253.2, "r²SCAN-D4": 250.6, "ωB97M(2)": 247.8, "CCSD(T)": 249.6}, "agreement": "They agree on its sign, and span 14 kJ/mol, or 6% of ωB97M-V's.", "the_same_in_plane_waves": {"rev-vdW-DF2": 215.7, "r²SCAN+rVV10": 254.0, "optB88-vdW": 214.2, "RPBE": 177.2}, "spin–orbit_shift_within_those_kJ_per_mol (self-consistent two-component PBE0's)": -2.7, "PBE0-D3(BJ)_entropy_at_298_K_and_1_bar_J_per_mol_K": 183}, "saddle": "The learned potential found a saddle, but neither PBE0-D3(BJ) nor ωB97M-V gave one from it that joins these. It has no rate."}], "these_channels_together": {"conditions": "10 Pa of the vapour in 100 Pa of N2. In ωB97M-V at 300 °C the fastest is SiI3N(C(CH3)(NCH3))(CH3) → SiI2N(C(CH3)(NCH3))(CH3) + I, which has only a ceiling. It's for single molecules, with no oligomer counted.", "fastest_of_them_at_300_°C": "the same in every method", "log10_of_the_ceiling_on_the_forward_rate_per_s": {"100 °C": {"ωB97M-V": -19.1, "PBE0-D3(BJ)": -19.3, "r²SCAN-D4": -17.4, "ωB97M(2)": -20.9, "CCSD(T)": -20.4}, "200 °C": {"ωB97M-V": -11.3, "PBE0-D3(BJ)": -11.5, "r²SCAN-D4": -10.0, "ωB97M(2)": -12.7, "CCSD(T)": -12.4}, "300 °C": {"ωB97M-V": -6.2, "PBE0-D3(BJ)": -6.4, "r²SCAN-D4": -5.2, "ωB97M(2)": -7.4, "CCSD(T)": -7.2}, "400 °C": {"ωB97M-V": -2.7, "PBE0-D3(BJ)": -2.8, "r²SCAN-D4": -1.8, "ωB97M(2)": -3.7, "CCSD(T)": -3.5}}, "spread_across_methods_in_powers_of_ten": {"100 °C": 3.5, "200 °C": 2.7, "300 °C": 2.3, "400 °C": 1.9}, "°C_at_which_the_ceiling_on_the_forward_rate_reaches_0.01_per_s": {"ωB97M-V": 425, "PBE0-D3(BJ)": 430, "r²SCAN-D4": 395, "ωB97M(2)": 460, "CCSD(T)": 450}, "°C_at_which_SiI3N(C(CH3)(NCH3))(CH3) → SiI2N(C(CH3)(NCH3))(CH3) + I_alone_would_split_1%_of_10_Pa_of_its_reactant_at_equilibrium": {"ωB97M-V": 575, "PBE0-D3(BJ)": 580, "r²SCAN-D4": 535, "ωB97M(2)": 615, "CCSD(T)": 605}}, "species": [{"species": "SiI3N(C(CH3)(NCH3))(CH3)", "spin_in_ωB97M-V": "singlet", "in_PBE0-D3(BJ)": {"bond_lengths_Å": {"C–H": [1.09], "C–N": [1.3, 1.35, 1.43, 1.44], "C–C": [1.48], "Si–N": [1.8], "Si–I": [2.48, 2.55]}, "further_contact_that_closes_a_ring_Å": {"Si–N": 1.95}, "dipole_moment_D": 7.55, "highest_filled_level_eV": -6.57, "orbital_gap_eV": 5.02, "zero_point_energy_kJ_per_mol": 357.1, "entropy_at_298_K_J_per_mol_K": 532, "atoms_Å": "C 0.000 0.000 0.000; H -0.695 -0.655 -0.532; H 0.004 0.968 -0.498; H 1.007 -0.420 -0.064; N -0.403 0.200 1.363; C -0.522 -0.760 2.300; C -0.250 -2.194 2.059; H -0.412 -2.790 2.952; H 0.782 -2.320 1.726; H -0.897 -2.561 1.260; N -0.904 -0.167 3.388; C -1.183 -0.697 4.684; H -1.026 -1.776 4.720; H -2.219 -0.484 4.954; H -0.533 -0.223 5.422; Si -0.889 1.544 2.461; I -3.286 1.890 3.008; I 0.755 2.441 4.089; I -0.687 3.415 0.739"}}, {"species": "SiI2N(C(CH3)(NCH3))(CH3)", "spin_in_ωB97M-V": "doublet", "in_PBE0-D3(BJ)": {"bond_lengths_Å": {"C–H": [1.09], "C–N": [1.31, 1.34, 1.43], "C–C": [1.48], "Si–N": [1.82], "Si–I": [2.49, 2.59]}, "further_contact_that_closes_a_ring_Å": {"Si–N": 1.94}, "atoms_Å": "C 0.000 0.000 0.000; H -0.170 -0.409 -1.000; H -0.733 -0.434 0.683; H 0.992 -0.314 0.328; N -0.069 1.427 -0.020; C -1.030 2.226 0.373; C -2.318 1.872 1.011; H -2.367 0.815 1.257; H -3.138 2.113 0.330; H -2.462 2.460 1.918; N -0.644 3.472 0.083; C -1.394 4.678 0.277; H -2.169 4.800 -0.485; H -1.862 4.704 1.264; H -0.708 5.522 0.206; Si 0.954 2.955 -0.624; I 2.200 5.220 -0.411; I 0.580 2.638 -3.061"}}, {"species": "I", "spin_in_ωB97M-V": "doublet"}, {"species": "CH3NC(CH3)NCH2", "spin_in_ωB97M-V": "singlet", "in_PBE0-D3(BJ)": {"bond_lengths_Å": {"C–H": [1.09, 1.1], "C–N": [1.26, 1.41, 1.45], "C–C": [1.49]}, "atoms_Å": "C 0.000 0.000 0.000; H 0.338 0.836 0.622; H -0.428 0.242 -0.972; N 0.085 -1.205 0.350; C 0.632 -1.557 1.596; C -0.352 -1.574 2.720; H 0.131 -1.961 3.614; H -0.730 -0.567 2.913; H -1.211 -2.197 2.462; N 1.830 -1.924 1.765; C 2.731 -1.918 0.635; H 2.240 -2.145 -0.317; H 3.212 -0.939 0.535; H 3.522 -2.647 0.812"}}, {"species": "SiHI3", "spin_in_ωB97M-V": "singlet", "in_PBE0-D3(BJ)": {"bond_lengths_Å": {"Si–I": [2.43], "Si–H": [1.48]}, "atoms_Å": "I 0.000 0.000 0.000; Si 0.171 -0.754 -2.301; H -1.194 -0.923 -2.834; I 1.308 -2.896 -2.416; I 1.318 0.900 -3.658"}}, {"species": "SiIN(C(CH3)(NCH3))(CH3)", "spin_in_ωB97M-V": "singlet", "in_PBE0-D3(BJ)": {"bond_lengths_Å": {"C–H": [1.09], "C–N": [1.32, 1.43], "C–C": [1.48], "Si–N": [1.88], "Si–I": [2.56]}, "further_contact_that_closes_a_ring_Å": {"Si–N": 1.88}, "atoms_Å": "C 0.000 0.000 0.000; H -0.048 0.565 -0.933; H 0.364 0.665 0.788; H 0.732 -0.798 -0.131; N -1.266 -0.566 0.349; C -2.478 -0.154 0.013; C -2.814 0.974 -0.890; H -2.045 1.111 -1.648; H -2.886 1.897 -0.309; H -3.773 0.810 -1.380; N -3.331 -0.957 0.630; C -4.760 -0.927 0.615; H -5.144 -1.944 0.699; H -5.153 -0.499 -0.311; H -5.154 -0.348 1.456; Si -1.946 -2.062 1.263; I -1.799 -1.085 3.625"}}, {"species": "I2", "spin_in_ωB97M-V": "singlet", "in_PBE0-D3(BJ)": {"bond_lengths_Å": {"I–I": [2.65]}, "atoms_Å": "I 0.000 0.000 0.000; I 1.816 1.906 -0.337"}}, {"species": "CH3NCCH2", "spin_in_ωB97M-V": "singlet", "in_PBE0-D3(BJ)": {"bond_lengths_Å": {"C–H": [1.08, 1.09], "C–C": [1.31], "C–N": [1.21, 1.45]}, "atoms_Å": "C 0.000 0.000 0.000; H -0.003 0.188 -1.064; H 0.878 -0.429 0.461; C -1.052 0.285 0.723; N -2.053 0.473 1.378; C -2.356 1.715 2.056; H -3.309 2.093 1.684; H -2.479 1.511 3.121; H -1.584 2.476 1.918"}}, {"species": "SiI3NHCH3", "spin_in_ωB97M-V": "singlet", "in_PBE0-D3(BJ)": {"bond_lengths_Å": {"C–H": [1.09], "C–N": [1.45], "N–H": [1.01], "Si–N": [1.69], "Si–I": [2.43, 2.44, 2.45]}, "atoms_Å": "C 0.000 0.000 0.000; H -0.597 0.291 -0.865; H 0.956 -0.402 -0.348; H 0.204 0.905 0.575; N -0.737 -0.940 0.821; H -1.143 -1.718 0.325; Si -0.489 -1.148 2.480; I 1.815 -1.776 3.034; I -0.949 0.946 3.643; I -2.006 -2.906 3.194"}}], "relaxed_again_in_plane_waves": {"method": "From the same search, relaxed in rev-vdW-DF2 with the spin held, and with vibrations by finite differences. Its entropy is harmonic, at 1 bar, with softer modes raised to 50 cm⁻¹.", "species": [{"species": "SiI3N(C(CH3)(NCH3))(CH3)", "in_rev-vdW-DF2": {"spin": "singlet", "entropy_at_298_K_J_per_mol_K": 565, "wavenumbers_cm⁻¹_(imaginary_as_negative)": "34 47 50 69 80 86 101 107 116 136 158 186 187 248 267 288 359 394 496 569 577 608 797 916 1013 1056 1096 1109 1124 1150 1265 1354 1382 1398 1420 1423 1426 1444 1446 1454 1472 1623 2921 2932 2958 2974 2988 3012 3012 3033 3064"}}]}, "notes_on_the_results": {"doubts": ["The total lacks SiI3N(C(CH3)(NCH3))(CH3) → SiI3NHCH3 + CH3NCCH2, which has no rate but may be faster.", "The total lacks SiI3N(C(CH3)(NCH3))(CH3) → SiIN(C(CH3)(NCH3))(CH3) + I2, which has no rate but may be faster."]}, "run_times": ["search over shapes, conformers and spins, with the learned potential OrbMol-v2, 8 runs (2 to 19 atoms): 8 to 106 s each on 4 vCPUs (AMD EPYC, Intel Xeon).", "rev-vdW-DF2 relaxations and vibrations in plane waves, in the DFT code (19 atoms): 839 s on 16 vCPUs (AMD EPYC).", "single points in four functionals in plane waves, in the DFT code, 3 runs (19 atoms): 75 to 119 s each on 16 vCPUs (AMD EPYC).", "PBE0-D3(BJ) relaxations and vibrations, in the DFT code (19 atoms): 316 s on 16 vCPUs (AMD EPYC).", "single points in four functionals, with PBE0's charges and bond orders, in the DFT code, 2 runs (19 atoms): 97 to 154 s each on 16 vCPUs (AMD EPYC).", "survey of the ways to fall apart, with the learned potential OrbMol-v2 (19 atoms): 93 s on 4 vCPUs (AMD EPYC).", "PBE0 single points without and with spin–orbit coupling, in the DFT code, 4 runs (17 to 19 atoms): 16 to 139 s each on 8 vCPUs (AMD EPYC).", "CCSD(T) in a triple-zeta basis, and MP2 in a quadruple-zeta one, in the DFT code, 3 runs (18 to 19 atoms): 38 to 72 s each on one H200.", "PBE0-D3(BJ) relaxations and vibrations, in the DFT code, 3 runs (10 to 18 atoms): 218 to 1,578 s each on 8 vCPUs (AMD EPYC).", "single points in four functionals, with PBE0's charges and bond orders, in the DFT code, 3 runs (10 to 18 atoms): 116 to 166 s each on 8 vCPUs (AMD EPYC).", "single points in four functionals in plane waves, in the DFT code, 8 runs (1 to 18 atoms): 76 to 297 s each on 8 vCPUs (AMD EPYC).", "PBE0-D3(BJ) relaxations and vibrations, in the DFT code, 5 runs (1 to 14 atoms): 8 to 433 s each on 4 vCPUs (AMD EPYC).", "single points in four functionals, with PBE0's charges and bond orders, in the DFT code, 5 runs (1 to 14 atoms): 8 to 102 s each on 4 vCPUs (AMD EPYC).", "PBE0 single points without and with spin–orbit coupling, in the DFT code, 6 runs (1 to 14 atoms): 5 to 20 s each on 4 vCPUs (AMD EPYC).", "CCSD(T) in a triple-zeta basis, and MP2 in a quadruple-zeta one, in the DFT code (1 atoms): 5 s on 4 vCPUs (AMD EPYC).", "search for a saddle point, with the learned potential OrbMol-v2, 3 runs (19 atoms): 304 to 523 s each on 4 vCPUs (AMD EPYC).", "CCSD(T) in a triple-zeta basis, and MP2 in a quadruple-zeta one, in the DFT code, 4 runs (5 to 17 atoms): 27 to 369 s each on 16 vCPUs (AMD EPYC).", "PBE0-D3(BJ) saddle search and vibrations, in the DFT code, 2 runs (19 atoms): 350 to 3,538 s each on 16 vCPUs (AMD EPYC).", "CCSD(T) in a triple-zeta basis, and MP2 in a quadruple-zeta one, in the DFT code, 2 runs (2 to 9 atoms): 7 to 17 s each on 8 vCPUs (AMD EPYC).", "ωB97M-V saddle search, relaxations and vibrations, in the DFT code (19 atoms): 6,676 s on 16 vCPUs (AMD EPYC)."]}